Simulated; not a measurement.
{"formula": "Mg4AuGa", "space_group": "R-3m", "property": "Bader charges", "method": {"name": "r²SCAN, with Bader's analysis of the density", "program": "our DFT code", "known_error": "In our tests on over 100 crystals, our DFT code's and VASP's mean charges of an element differed by 0.01 e in the median, and by about 0.3 e at most, in perchlorates, where our DFT code's match a calculation with all the electrons."}, "notes": ["A Bader charge is not an oxidation state: in a salt it's usually smaller, and in an alloy it also counts how the atoms share the space.", "Our own script averages the atoms' charges, and gives any maximum of the density on a bond between two like atoms of a non-metal or metalloid to those atoms.", "Electrons between the atoms, as in an electride, count as an atom's unless the density has a maximum there.", "The values leave out spin–orbit coupling."], "caution": "The crystal's structure or ground state is in some doubt; see the notes after the results.", "structure": {"cell": {"a": 4.538, "c": 22.219}, "sites": [["Mg", "6c", 0, 0, 0.1251], ["Mg", "6c", 0, 0, 0.3743], ["Au", "3a", 0, 0, 0], ["Ga", "3b", 0, 0, 0.5]], "relaxed_in": "r²SCAN", "starting_structure": "a calculated one from the Alexandria database"}, "values": {"mean_charges_e": {"Mg": 1.46, "Au": -2.99, "Ga": -2.87}, "mean_basin_volumes_Å3": {"Mg": 8.1, "Au": 50.3, "Ga": 49.3}}, "ground_state": {"method": "r²SCAN", "program": "our DFT code", "energy_above_hull_meV_per_atom": 74, "magnetic_order": "none"}, "notes_on_the_results": {"notes": ["The remaining notes are on the crystal's structure and ground state.", "The crystal's relaxation moved far from the starting structure.", "The crystal's relaxation began in space group C2/m with 6 atoms in the primitive cell, and ended within 0.03 Å of the higher symmetry of space group R-3m."]}, "run_times": {"this_property": ["Our DFT code, r²SCAN single point with Bader charges (6 atoms, 864 k-points): 18 s on 4 vCPUs (AMD EPYC)."]}}